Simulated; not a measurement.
{"formula": "Zn2MnSbO6", "space_group": "P1", "property": "phonon spectrum", "method": {"name": "harmonic phonons by finite displacements in r²SCAN+U", "program": "The DFT code for the forces and phonopy 4.13 for the interpolation, with our own scripts for the force constants and sums", "known_error": "In our tests of r²SCAN on magnetic insulators, mostly with a U, the highest optical frequency at Γ, without any longitudinal shift, was typically 1% from the measured one and at worst 35% (17 crystals), and the entropy, which lacks the spins' part, up to 22% too low (4)."}, "notes": ["The force constants are from frozen waves at 8 distinct wavevectors, on a superlattice that is at least 10 Å across.", "The LO–TO splitting is from Born charges and ε∞ found by perturbation theory with PBEsol+U, on the crystal as relaxed in PBEsol+U, with a U of 3.9 eV on Mn, so the longitudinal modes and the highest frequency are less sure than the rest.", "The optical frequencies at Γ are without the shift of the longitudinal modes.", "The sums over the modes are given whether or not the crystal survives to each temperature, and leave out anharmonicity, thermal expansion and the spins' part.", "An instability between the calculated wavevectors could be missed, as could a weak one to a uniform strain.", "The Debye temperature is that of a Debye spectrum with the same mean frequency, and can lie far from the usual one, which rests on the sound waves.", "The dispersion's lines are in the reciprocal axes of the conventional cell, and run from Γ up to the wave that doubles the primitive cell. A point with * is interpolated, which is least sure for the lowest branches, and can make a real mode imaginary. At ζ = 0 the longitudinal modes have their shift for that direction.", "Wavevectors q are in the reciprocal axes of the conventional cell.", "The values leave out spin–orbit coupling.", "The remaining notes are on the crystal's structure and ground state.", "In our tests on oxides, the gap in r²SCAN with a U missed measured ones by 0.5 eV on average, and was about as often too wide as too narrow.", "r²SCAN+U can choose the wrong magnetic order, or give one to a crystal that really has none."], "structure": {"cell": {"a": 5.074, "b": 5.203, "c": 5.343, "alpha": 63.14, "beta": 89.91, "gamma": 62.11}, "sites": [["Zn", "1a", 0, 0, 0], ["Zn", "1a", 0.4829, 0.0186, 0.4925], ["Mn", "1a", 0.267, 0.4602, 0.8409], ["Sb", "1a", 0.7694, 0.4551, 0.3479], ["O", "1a", 0.046, 0.2935, 0.1195], ["O", "1a", 0.1568, 0.2933, 0.6281], ["O", "1a", 0.3894, 0.5625, 0.1153], ["O", "1a", 0.5261, 0.5789, 0.6158], ["O", "1a", 0.6765, 0.9191, 0.1515], ["O", "1a", 0.8644, 0.9902, 0.6202]], "relaxed_in": "r²SCAN+U (U = 1.7 eV on Mn)", "starting_structure": "a calculated one from the Alexandria database"}, "values": {"has_imaginary_modes": false, "highest_frequency_cm-1": 727, "optical_frequencies_at_gamma_cm-1": [103, 134, 161, 171, 193, 213, 218, 233, 261, 265, 286, 297, 327, 341, 386, 424, 444, 462, 485, 503, 521, 539, 565, 606, 639, 656, 708], "highest_longitudinal_frequency_at_gamma_cm-1": 723, "frequencies_at_zone_boundary_cm-1": {"q = (0, 1/2, 1/2)": [86, 89, 113, 136, 141, 152, 186, 190, 214, 225, 241, 248, 276, 301, 316, 343, 347, 359, 426, 436, 481, 493, 516, 529, 570, 593, 604, 643, 697, 718], "q = (1/2, 0, 1/2)": [86, 101, 112, 135, 160, 165, 169, 187, 191, 214, 229, 252, 280, 301, 310, 332, 344, 375, 421, 464, 479, 505, 516, 520, 556, 599, 634, 648, 682, 701], "q = (1/2, 1/2, 0)": [89, 98, 106, 121, 134, 145, 173, 199, 210, 230, 235, 251, 276, 280, 310, 326, 355, 364, 422, 438, 456, 505, 509, 541, 564, 573, 607, 649, 702, 726], "q = (1/2, 1/2, 1/2)": [89, 101, 111, 137, 139, 163, 167, 180, 193, 226, 237, 250, 276, 300, 317, 335, 346, 396, 415, 467, 473, 480, 502, 552, 569, 613, 617, 638, 690, 698], "q = (0, 1/2, 0)": [90, 110, 118, 149, 154, 161, 170, 179, 182, 205, 219, 235, 280, 308, 318, 332, 354, 376, 428, 453, 478, 490, 493, 555, 579, 601, 622, 637, 667, 712], "q = (0, 0, 1/2)": [90, 95, 110, 116, 133, 137, 199, 217, 225, 238, 244, 260, 271, 289, 299, 322, 362, 386, 427, 458, 466, 493, 506, 528, 572, 592, 606, 644, 708, 718], "q = (1/2, 0, 0)": [92, 101, 109, 131, 136, 146, 189, 202, 211, 223, 241, 252, 269, 284, 308, 326, 345, 376, 434, 456, 467, 501, 519, 545, 553, 590, 595, 644, 696, 724]}, "dispersion_cm-1": {"(ζ, 0, 0)": {"ζ = 0": [0, 0, 0, 103, 141, 161, 174, 194, 213, 222, 233, 262, 277, 293, 299, 329, 342, 402, 431, 457, 477, 502, 520, 539, 551, 570, 607, 644, 693, 719], "ζ = 1/4*": [59, 68, 102, 121, 145, 153, 168, 181, 214, 223, 243, 259, 277, 285, 317, 322, 335, 391, 433, 460, 471, 502, 516, 538, 554, 581, 603, 643, 695, 722], "ζ = 1/2": [92, 101, 109, 131, 136, 146, 189, 202, 211, 223, 241, 252, 269, 284, 308, 326, 345, 376, 434, 456, 467, 501, 519, 545, 553, 590, 595, 644, 696, 724]}, "(0, ζ, 0)": {"ζ = 0": [0, 0, 0, 105, 145, 161, 172, 194, 213, 232, 246, 262, 274, 290, 303, 331, 344, 391, 424, 455, 474, 487, 519, 539, 554, 574, 623, 648, 679, 710], "ζ = 1/4*": [60, 74, 105, 116, 137, 158, 167, 190, 209, 224, 236, 246, 269, 298, 309, 338, 348, 383, 427, 456, 475, 485, 507, 550, 567, 583, 620, 642, 676, 712], "ζ = 1/2": [90, 110, 118, 149, 154, 161, 170, 179, 182, 205, 219, 235, 280, 308, 318, 332, 354, 376, 428, 453, 478, 490, 493, 555, 579, 601, 622, 637, 667, 712]}, "(0, 0, ζ)": {"ζ = 0": [0, 0, 0, 105, 152, 161, 171, 196, 214, 220, 237, 261, 278, 287, 326, 341, 367, 387, 432, 450, 463, 487, 505, 529, 539, 570, 637, 656, 701, 708], "ζ = 1/4*": [57, 63, 104, 114, 143, 151, 158, 211, 219, 230, 240, 260, 274, 294, 317, 327, 364, 387, 431, 451, 472, 483, 514, 527, 550, 575, 630, 649, 705, 713], "ζ = 1/2": [90, 95, 110, 116, 133, 137, 199, 217, 225, 238, 244, 260, 271, 289, 299, 322, 362, 386, 427, 458, 466, 493, 506, 528, 572, 592, 606, 644, 708, 718]}}, "density_of_states": {"bin_width_cm-1": 40, "percent_of_modes": [0, 2, 9, 9, 7, 9, 7, 7, 7, 3, 3, 6, 7, 5, 5, 4, 3, 6, 0]}, "mean_frequency_cm-1": 355, "mean_frequency_by_element_cm-1": {"Zn": 176, "Mn": 272, "Sb": 237, "O": 448}, "debye_temperature_of_the_mean_frequency_K": 681, "widest_gap_cm-1": 11, "branch_groups": [{"branches": 18, "range_cm-1": [0, 404], "kinetic_energy_percent": {"O": 38, "Zn": 32, "Mn": 15, "Sb": 15}}, {"branches": 10, "range_cm-1": [414, 656], "kinetic_energy_percent": {"O": 92}}, {"branches": 2, "range_cm-1": [667, 727], "kinetic_energy_percent": {"O": 94}}], "zero_point_energy_meV_per_atom": 66.0, "vibrational_free_energy_meV_per_atom": {"50 K": 66, "100 K": 64, "200 K": 56, "298 K": 40, "600 K": -46, "1000 K": -215}, "vibrational_entropy_J_per_K_mol_atoms": {"50 K": 1.1, "100 K": 4.5, "200 K": 12.3, "298 K": 19.2, "600 K": 34.2, "1000 K": 46.4}, "isochoric_heat_capacity_J_per_K_mol_atoms": {"50 K": 2.7, "100 K": 7.7, "200 K": 15.1, "298 K": 19.1, "600 K": 23.2, "1000 K": 24.3}, "isochoric_specific_heat_at_298_K_J_per_g_K": 0.474, "mean_on_site_force_constant_N_per_m": {"Zn": 155, "Mn": 292, "Sb": 553, "O": 215}, "rms_displacement_along_one_axis_at_298_K_Å": {"Zn": 0.083, "Mn": 0.065, "Sb": 0.056, "O": 0.078}, "rms_displacement_along_one_axis_at_0_K_Å": {"Zn": 0.043, "Mn": 0.038, "Sb": 0.029, "O": 0.054}, "rms_displacement_by_axis_at_298_K_Å": {"Zn": {"a": 0.074, "b": 0.071, "c": 0.09}, "Mn": {"a": 0.059, "b": 0.062, "c": 0.058}, "Sb": {"a": 0.054, "b": 0.055, "c": 0.056}, "O": {"a": 0.074, "b": 0.073, "c": 0.079}}}, "ground_state": {"method": "r²SCAN+U", "program": "dft", "energy_above_hull_meV_per_atom": 41, "magnetic_order": "antiferromagnetic"}, "notes_on_the_results": {"notes": ["The zone's boundary is listed only where a wave doubles the cell. The softest mode there has 79% of its kinetic energy on Zn and 10% on Mn. Zn moves furthest.", "The forces are those of its calculated antiferromagnetic order at 0 K."]}, "run_times": {"this_property": ["r²SCAN+U single point, 280 runs (spin-polarised): from 13 s (20 atoms, 108 k-points) to 73 s (40 atoms, 54 k-points) on 16 vCPUs, summing to 2.4 h.", "PBEsol+U single point, 4 runs (20 atoms, spin-polarised): from 13 s (24 k-points, light settings) to 23 s (48 k-points) on 4 vCPUs (AMD EPYC), summing to 73 s.", "PBEsol+U single point (20 atoms, 192 k-points, spin-polarised): 33 s on 16 vCPUs (AMD EPYC).", "PBEsol+U search for the lowest filling of the orbitals, 2 runs (20 atoms, 12 k-points, spin-polarised, light settings): 8 to 9 s each on 4 vCPUs (AMD EPYC).", "PBEsol+U relaxation (20 atoms, 48 k-points, spin-polarised, 5 steps): 16 s on 16 vCPUs (AMD EPYC).", "PBEsol+U single point with band energies, 3 runs (20 atoms, 192 k-points, spin-polarised): from 25 s (bands at 15 k-points) to 43 s (bands at 153 k-points) on 16 vCPUs (AMD EPYC), summing to 98 s.", "PBEsol+U DFPT permittivity and Born charges with their ground state (20 atoms, 108 k-points, further k-points of its own for the field's response, spin-polarised): 2.2 min on 16 vCPUs (AMD EPYC).", "phonopy, phonon spectrum and thermal properties from given force constants (10 atoms): 6 s on 4 vCPUs (AMD EPYC).", "phonopy, phonon density of states from given force constants (10 atoms): 3 s on 4 vCPUs (AMD EPYC).", "phonopy, phonon dispersion from given force constants (10 atoms): 1 s on 4 vCPUs (AMD EPYC).", "Together these used 40 vCPU-hours."]}}